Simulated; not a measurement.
{"formula": "Ti6NiGe2", "space_group": "P-62m", "property": "relaxed structure and formation energy", "method": {"name": "r²SCAN", "program": "dft", "known_error": "On alloys and other crystals with few anions or none in our tests, it missed measured formation enthalpies by 0.05 eV per atom and volumes by 1.5% on average. Its competing phases and elements may have used any of our builds. Put on one zero, their energies agreed within 0.13 meV per atom in nine of ten, but about one magnetic run in fifty ended in another state."}, "notes": ["A learned potential took the relaxation's first steps, and DFT finished it. No distortion of lower symmetry was looked for, except any that an order of spins or orbitals brings, so the crystal may be unstable against one.", "The hull is built from a list of measured and predicted phases of these elements, in the same method. Most of those were relaxed by a learned potential and then loosely by DFT, which in a few left the potential's cell as it was.", "In our tests the cohesive energies of 22 transition metals missed by 0.4 eV per atom on average, and a compound carries its elements' errors in proportion.", "The states at the Fermi level are averaged over about 0.1 eV.", "A label such as Ti1 counts that element's sites, in the structure's order.", "The formation energy is relative to ω-Ti (lower in r²SCAN than its usual form), ferromagnetic fcc Ni and diamond Ge.", "Our list of phases has no other structure of this formula, so none was compared.", "r²SCAN can give a metal moments that are too large, or that the real one lacks, and can choose the wrong order."], "structure": {"cell": {"a": 7.081, "c": 3.27}, "sites": [["Ti", "3f", 0.4045, 0, 0], ["Ti", "3g", 0.7469, 0, 0.5], ["Ni", "1a", 0, 0, 0], ["Ge", "2d", "1/3", "2/3", 0.5]], "relaxed_in": "r²SCAN", "before_relaxation": {"source": "a guess, made by putting other elements into a known structure and scaling its cell", "space_group": "P-62m", "cell": {"a": 7.232, "c": 3.225}, "sites": [["Ti", "3f", 0.3977, 0, 0], ["Ti", "3g", 0.7571, 0, 0.5], ["Ni", "1a", 0, 0, 0], ["Ge", "2d", "1/3", "2/3", 0.5]]}}, "values": {"formation_energy_eV_per_atom": -0.541, "energy_above_hull_meV_per_atom": 0, "cohesive_energy_eV_per_atom": 5.04, "band_gap_eV": 0.0, "states_at_fermi_level_per_eV_per_atom": 0.59, "unenhanced_sommerfeld_coefficient_mJ_per_K2_per_mol_of_atoms": 1.4, "density_g_per_cm3": 5.74, "volume_Å3_per_atom": 15.78, "magnetic_order": "antiferromagnetic", "kind_of_order_is_decided_in_this_method": true, "net_moment_μB_per_formula_unit": 0.0, "dimensions_of_bonding": 3, "is_polar": false, "nearest_neighbours_Å": {"Ti–Ni": 2.43, "Ti–Ge": 2.69}, "neighbours": {"Ti1": "4 Ge at 2.70 Å, 1 Ni at 2.86 Å and 8 Ti (2 at 2.92, 4 at 2.99 and 2 at 3.27 Å)", "Ti2": "2 Ni at 2.43 Å (85° apart), 2 Ge at 2.69 Å and 10 Ti at 2.92 to 3.27 Å", "Ni": "9 Ti (6 at 2.43 and 3 at 2.86 Å)", "Ge": "9 Ti (3 at 2.69 and 6 at 2.70 Å)"}, "shortest_distances_of_other_pairs_Å": {"Ni–Ni": 3.27, "Ge–Ge": 3.27}, "lowest_mixture_of_other_formulas": [{"formula": "Ti2Ge", "space_group": "P-62m", "share_of_atoms": 0.667, "formation_energy_eV_per_atom": -0.67, "structure_is_from": "Alexandria"}, {"formula": "Ti2Ni", "space_group": "Fd-3m", "share_of_atoms": 0.333, "formation_energy_eV_per_atom": -0.28, "structure_is_from": "the Materials Project"}], "energy_above_that_mixture_meV_per_atom": -1}, "notes_on_the_results": {"notes": ["The relaxed crystal is itself among the listed phases, one built by analogy."]}, "run_times": {"relaxation_and_ground_state": ["The learned potential PET-OMat, first guess at the structure, which DFT may not use (9 atoms): 9 s on 4 vCPUs (AMD EPYC).", "r²SCAN single point, 13 runs (9 atoms): from 11 s (275 k-points, light settings) to 25 s (112 k-points, spin-polarised) on 4 vCPUs (AMD EPYC), summing to 4.0 min.", "r²SCAN single point, 5 runs (spin-polarised): from 13 s (18 atoms, 150 k-points, light settings) to 65 s (18 atoms, 512 k-points) on 16 vCPUs (AMD EPYC), summing to 2.5 min.", "r²SCAN relaxation, 3 runs (spin-polarised): from 17 s (9 atoms, 297 k-points, 5 steps) to 66 s (18 atoms, 147 k-points, 6 steps) on 16 vCPUs, summing to 1.8 min.", "r²SCAN relaxation (9 atoms, 324 k-points, 5 steps): 24 s on 4 vCPUs (AMD EPYC).", "r²SCAN single point with band energies (18 atoms, 512 k-points, bands at 141 k-points, spin-polarised): 1.9 min on 16 vCPUs (AMD EPYC).", "Together these used 1.9 vCPU-hours."]}}